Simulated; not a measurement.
{"formula": "PbCuAsS3", "space_group": "Pmn2_1", "property": "a U for most anions' p and metals' d shells, and the gap", "method": {"name": "ACBN0, starting from the crystal as relaxed in r²SCAN", "program": "Octopus 16.4; Quantum ESPRESSO 7.5", "run_in": "PBEsol+U by ACBN0", "as_run": ["Octopus calculated a U, less its J, for each shell below, from its own orbitals and occupations by ACBN0, self-consistently in PBEsol, without spin or spin–orbit coupling and with no atom moved."], "by_quantity": ["band gap: PBEsol with ACBN0's U's"], "in_general": "ACBN0 gives most anions' p shells and most metals' filled or filling d shells a U, from their Hartree–Fock energy, self-consistently in PBEsol without spin–orbit coupling. Its orbitals aren't orthogonalised, which can change gaps by 1 eV. A magnet starts from its ground state's order, and its orbitals' states aren't searched. On 67 crystals, four magnetic, our tests missed measured gaps by 0.5 eV on average, and by up to 2.4. Octopus calculates the U's and the bands, and Quantum ESPRESSO checks the gap with the same U's. Our own scripts read the gaps from them."}, "notes": ["Octopus calculated a U, less its J, for each shell below, from its own orbitals and occupations by ACBN0, self-consistently in PBEsol, without spin or spin–orbit coupling and with no atom moved.", "The band edges were sought on the k-mesh, and at the ground state's own edges and nearest valleys."], "structure": {"cell": {"a": 7.615, "b": 8.148, "c": 8.954}, "sites": [["Pb", "2a", 0, 0.0485, 0], ["Pb", "2a", 0, 0.419, 0.308], ["Cu", "4b", 0.239, 0.226, 0.7304], ["As", "2a", 0, -0.0002, 0.4667], ["As", "2a", 0, 0.5671, 0.8814], ["S", "2a", 0, 0.2472, 0.5828], ["S", "2a", 0, 0.7177, 0.1], ["S", "4b", 0.2249, 0.0467, 0.3039], ["S", "4b", 0.2279, 0.3953, 0.9373]], "relaxed_in": "r²SCAN", "starting_structure": "a measured one from the Crystallography Open Database"}, "values": {"band_gap_by_ACBN0_in_eV": 1.21, "mean_U_of_the_most_electronegative_anion's_p_shell_by_ACBN0_in_eV": 2.2}, "notes_on_the_results": {"notes": ["Hubbard U: Cu 3d 3.09, Pb1 5d 14.68, Pb2 5d 14.68, As1 4p 0.26, As2 4p 0.22, S1 3p 2.57, S2 3p 2.39, S3 3p 2.07 and S4 3p 2.01 eV. No other shell gets one. A state counts towards a U by its share on that shell, so the U is smaller, often by half, where the shell's band mixes with another.", "Band gap: those U's give 1.21 eV (Quantum ESPRESSO, which checks it, gives 1.23 eV). It is indirect, and the least direct one is 1.24 eV. In plain PBEsol, on the same structure, the gap is 0.71 eV."]}, "run_times": {"this_calculation": ["Octopus, PBEsol ACBN0 self-consistent DFT+U ground state with a second run without U (24 atoms, 2×2×2 k-mesh, 46×48×54 real-space grid): 2.0 h on 32 vCPUs (Intel Xeon)."]}}